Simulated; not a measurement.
{"formula": "BaLa2FeS5", "space_group": "I4/mcm", "property": "altermagnetism and spin splitting", "method": {"name": "r²SCAN", "program": "dft", "known_error": "Its classing of a given order agreed with a second analysis for all 137 antiferromagnets in our tests, so it is as sure as the calculated order and structure."}, "notes": ["The remaining notes are on the crystal's structure and ground state.", "r²SCAN can choose the wrong magnetic order, or give one to a crystal that really has none."], "caution": "The crystal's structure or ground state is in some doubt; see the notes after the results.", "values": {"is_altermagnet": false, "largest_spin_moment_within_a_sphere_μB": 3.24}, "structure": {"cell": {"a": 8.011, "c": 13.514}, "sites": [["Ba", "4a", 0, 0, 0.25], ["La", "8h", 0.1625, 0.6625, 0], ["Fe", "4b", 0, 0.5, 0.25], ["S", "4c", 0, 0, 0], ["S", "16l", 0.1487, 0.6487, 0.3624]], "relaxed_in": "r²SCAN", "starting_structure": "a calculated one from the Materials Project"}, "ground_state": {"method": "r²SCAN", "program": "dft", "energy_above_hull_meV_per_atom": 1, "magnetic_order": "antiferromagnetic"}, "notes_on_the_results": {"notes": ["In the calculated order, spins are opposed in half of the Fe–Fe pairs at 5.66 Å and in none at 6.76 Å. The real crystal's pattern can be another.", "It isn't an altermagnet, since a translation takes one spin's atoms to the other's, which makes the two spins' bands the same at every k-point. None of the orders that were searched is one.", "The remaining notes are on the crystal's structure and ground state.", "Calculated moments can open a gap as narrow as this crystal's in one that is really a metal, as r²SCAN's do in TaSe₂, though a real gap may also be wider."]}}